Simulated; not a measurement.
{"formula": "Ca4AgAu5", "space_group": "P4/mmm", "property": "Mössbauer parameters", "of": {"nucleus": "197Au"}, "method": {"name": "r²SCAN", "program": "dft", "known_error": "Those of linear gold(I) were 11 to 38% too small, and those of square-planar gold(III) up to 1.9 mm/s off, most of all where the measured one is near zero."}, "notes": ["Spin–orbit coupling is left out, which can move the gradients at and beside Au. In our tests it moved some heavy elements' by next to nothing, and Bi's in Bi₂Se₃ by over half.", "The line was fitted to shifts from −1.47 to +2.45 mm/s, so one outside that range may be further off."], "caution": "Some of these results are doubtful; see the notes after them.", "structure": {"cell": {"a": 3.609, "c": 17.058}, "sites": [["Ca", "2g", 0, 0, 0.1822], ["Ca", "2g", 0, 0, 0.3944], ["Ag", "1a", 0, 0, 0], ["Au", "1d", 0.5, 0.5, 0.5], ["Au", "2h", 0.5, 0.5, 0.084], ["Au", "2h", 0.5, 0.5, 0.2882]], "relaxed_in": "r²SCAN", "starting_structure": "a calculated one from the Alexandria database"}, "values": {"sites": {"Au1": {"isomer_shift_mm_per_s": null, "quadrupole_splitting_mm_per_s": 0.88, "Vzz_1e21_V_per_m2": 8.3, "asymmetry": 0, "Vzz_axis": "along c"}, "Au2": {"isomer_shift_mm_per_s": null, "quadrupole_splitting_mm_per_s": -0.62, "Vzz_1e21_V_per_m2": -5.86, "asymmetry": 0, "Vzz_axis": "along c (towards a neighbouring Au)"}, "Au3": {"isomer_shift_mm_per_s": null, "quadrupole_splitting_mm_per_s": 0.08, "Vzz_1e21_V_per_m2": 0.72, "asymmetry": 0, "Vzz_axis": "along c (towards a neighbouring Au)"}}}, "ground_state": {"method": "r²SCAN", "program": "dft", "energy_above_hull_meV_per_atom": 55, "magnetic_order": "none"}, "notes_on_the_results": {"notes": ["The parameters are for atoms at rest. Velocities are for the γ ray of 77.3 keV. The splitting has the sign of eQVzz, for the ground level's tabulated quadrupole moment Q of +547 mb (Stone, IAEA, INDC(NDS)-0833, 2021). A site's number counts its element's sites in the structure's order.", "At Au1 the isomer shift comes out as +6.59 mm/s.", "At Au2 the isomer shift comes out as +4.91 mm/s.", "At Au3 the isomer shift comes out as +6.44 mm/s.", "At Au3, a coarser mesh of k-points changes the quadrupole splitting by 0.02 mm/s.", "By Löwdin's projections in the DFT code, Au1's d orbitals hold 9.71 electrons, and dxy + dx²−y² − (dxz + dyz)/2 − dz² is 0.00, with z along the axis of Vzz; Au2's d orbitals hold 9.74 electrons, and dxy + dx²−y² − (dxz + dyz)/2 − dz² is +0.02, with z along the axis of Vzz; Au3's d orbitals hold 9.71 electrons, and dxy + dx²−y² − (dxz + dyz)/2 − dz² is 0.00, with z along the axis of Vzz. These counts move charge from anions to cations, so they compare only between sites with like neighbours, and to about 0.03 electron. A positive imbalance makes Vzz more positive, but uneven p orbitals, which aren't counted, often outweigh it.", "The isomer shift is against a source in Pt, from the density at the nucleus by a straight line that is fitted to the measured shifts of 12 sites. It misses those by nearly a fifth of their range, so the shift isn't given as a value."]}, "run_times": {"this_property": ["r²SCAN single point with electric field gradients (10 atoms, 1,944 k-points): 3.5 min on 4 vCPUs (Intel Xeon).", "r²SCAN single point with electric field gradients on a coarser k-mesh as a check (10 atoms, 900 k-points): 86 s on 4 vCPUs (Intel Xeon).", "r²SCAN single point (10 atoms, 392 k-points): 27 s on 4 vCPUs (AMD EPYC).", "Together these used 22 vCPU-minutes."]}}